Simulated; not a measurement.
{"formula": "Ba3Zr2MoO9", "space_group": "C2/m", "property": "electronic permittivity and Born charges", "method": {"name": "HSE06 perturbation theory, with the ions held, on the structure from r²SCAN+U (U = 2.7 eV on Mo), in its magnetic order", "program": "dft", "known_error": "In our tests of HSE06 on 15 magnetic insulators, beside four in which it gave no value or didn't finish, the electronic permittivity was typically 6% from the measured one, and no crystal's mean error was much over 10%, except in two compounds of Eu, whose values were 20 and 51% too high, but no tested crystal had a moment on a 4d or 5d metal."}, "notes": ["The indices and the reflectance, at normal incidence, hold well below the gap and above the vibrations, and the polarisability is by Clausius and Mossotti's relation. A single permittivity is a mean over directions, and the single index and the reflectance follow from the mean electronic permittivity. The principal indices are listed lowest first, and the birefringence is their spread.", "Tensors have x along a and y in the plane of a and b, and a Born tensor is that of the atom at its site's listed position, with a row for each direction of the field. An element's sites are numbered in the structure's order.", "The structure's stability wasn't tested in HSE06.", "The remaining notes are on the crystal's structure and ground state.", "The gap in r²SCAN+U may be too narrow, but a U on Mo or W can also open a gap in a crystal that is really a metal.", "r²SCAN+U can choose the wrong magnetic order, or give one to a crystal that really has none.", "With a U, an order of the d orbitals can distort a crystal far more than it really does."], "caution": "Some of these results are doubtful; see the notes after them.", "structure": {"cell": {"a": 10.247, "b": 5.866, "c": 7.218, "beta": 90.68}, "sites": [["Ba", "2a", 0, 0, 0], ["Ba", "4i", 0.3328, 0, 0.6645], ["Zr", "4i", 0.3329, 0, 0.1695], ["Mo", "2c", 0, 0, 0.5], ["O", "2b", 0, 0.5, 0], ["O", "4e", 0.25, 0.25, 0], ["O", "4i", 0.169, 0, 0.3353], ["O", "8j", 0.0794, 0.2444, 0.6632]], "relaxed_in": "r²SCAN+U (U = 2.7 eV on Mo)", "starting_structure": "a calculated one from the Alexandria database"}, "values": {"electronic_permittivity": 4.77, "refractive_index": 2.18, "principal_refractive_indices": [2.172, 2.186, 2.194], "birefringence": 0.022, "reflectance_below_the_gap": 0.138, "electronic_polarisability_Å3_per_formula_unit": 28.8, "electronic_permittivity_tensor": [[4.81, 0, 0.02], [0, 4.78, 0], [0.02, 0, 4.72]], "born_charges_e": [{"site": "Ba1", "mean": 2.76, "tensor": [[2.67, 0, 0.07], [0, 2.63, 0], [-0.01, 0, 2.99]]}, {"site": "Ba2", "mean": 2.74, "tensor": [[2.77, 0, 0], [0, 2.83, 0], [0.03, 0, 2.62]]}, {"site": "Zr", "mean": 6.26, "tensor": [[6.17, 0, 0.02], [0, 6.23, 0], [0.06, 0, 6.37]]}, {"site": "Mo", "mean": 5.21, "tensor": [[4.68, 0, 0.84], [0, 5.94, 0], [0.84, 0, 5.0]]}, {"site": "O1", "mean": -2.99, "tensor": [[-3.74, 0, 1.17], [0, -2.11, 0], [1.39, 0, -3.13]]}, {"site": "O2", "mean": -2.96, "tensor": [[-2.42, 0.71, -0.64], [0.75, -3.35, 1.12], [-0.75, 1.26, -3.12]]}, {"site": "O3", "mean": -2.72, "tensor": [[-3.7, 0, 1.29], [0, -1.84, 0], [1.16, 0, -2.64]]}, {"site": "O4", "mean": -2.9, "tensor": [[-2.31, -0.92, -0.86], [-0.91, -3.55, -1.27], [-0.81, -1.2, -2.83]]}]}, "ground_state": {"method": "r²SCAN+U", "program": "dft", "energy_above_hull_meV_per_atom": 1, "magnetic_order": "antiferromagnetic"}, "notes_on_the_results": {"notes": ["Where the gap without exact exchange is narrow or closed, as it is here, HSE06's electronic permittivity can be far off.", "The remaining notes are on the crystal's structure and ground state.", "The crystal's relaxation began in space group P-3m1 with 15 atoms in the primitive cell, and didn't keep that symmetry."]}, "run_times": {"this_property": ["HSE06 single point (30 atoms, 24 k-points, spin-polarised): 14 min on 16 vCPUs (AMD EPYC).", "HSE06 DFPT permittivity and Born charges with their ground state (30 atoms, 24 k-points, spin-polarised): 1.7 h on 32 vCPUs (AMD EPYC).", "Together these used 59 vCPU-hours."]}}